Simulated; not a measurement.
{"formula": "Zr2FeIr", "space_group": "Fm-3m", "property": "magnetocrystalline anisotropy and orbital moments", "method": {"name": "r²SCAN with spin–orbit coupling, by second variation with a local stand-in for r²SCAN's exchange–correlation kernel in the spins' response", "program": "dft", "known_error": "We haven't tested its orbital moments against measurements."}, "notes": ["Orbital moments are means over a site's atoms, within atomic spheres, in second variation, and positive where parallel to the atom's spin.", "The finest k-mesh has 512 points, with 51 empty bands and a smearing of 0.1 eV.", "The remaining notes are on the crystal's structure and ground state.", "r²SCAN puts the magnetic metals Cr, Fe and Co too low in energy beside many of their compounds, so one that has been made can seem unstable, most of all where that element is among its competing phases.", "r²SCAN can give a metal moments that are too large, or that the real one lacks, and can choose the wrong order."], "values": {"anisotropy_constant_MJ_per_m3": null, "spin_magnetisation_T": 0.18, "orbital_moments_μB": {"spins along a": {"Zr": -0.021, "Fe": 0.013, "Ir": 0.031}}}, "structure": {"cell": {"a": 6.511}, "sites": [["Zr", "8c", 0.25, 0.25, 0.25], ["Fe", "4a", 0, 0, 0], ["Ir", "4b", 0.5, 0.5, 0.5]], "relaxed_in": "r²SCAN", "starting_structure": "a calculated one from the Alexandria database"}, "ground_state": {"method": "r²SCAN", "program": "dft", "energy_above_hull_meV_per_atom": 59, "magnetic_order": "ferromagnetic"}, "notes_on_the_results": {"notes": ["Spin–orbit coupling is added to the collinear state by second variation. In r²SCAN the spin moments within atomic spheres are Zr −0.27, Fe 1.96, Ir 0.18 μB.", "The crystal and its order are cubic, so to second order in the coupling no direction is favoured. The fourth-order constant that is left isn't calculated. In a metal it is usually some hundredths of a MJ/m³, but can be much more where an atom has a large orbital moment."]}, "run_times": {"this_property": ["r²SCAN single point with force-theorem magnetic anisotropy (4 atoms, 8×8×8 k-mesh, spin-polarised): 22 s on 4 vCPUs (Intel Xeon)."]}}